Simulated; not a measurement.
{"formula": "Ag2CuCdBr6", "space_group": "P1", "property": "magnetic ground state among collinear orders", "method": {"name": "r²SCAN+rVV10", "program": "dft", "known_error": "On insulators without a U in our tests, it told rightly whether a magnet has a net moment or is an antiferromagnet in 124 of 135, missed measured ordered moments by 0.4 μB on average, and gave an order to 9 of 22 that really have none. Its competing phases and elements may have used any of our builds. Put on one zero, their energies agreed within 0.13 meV per atom in nine of ten, but about one magnetic run in fifty ended in another state."}, "notes": ["The moments are spins alone, and a site's is that within a sphere whose radius is about 0.4 of its atom's shortest bond.", "A label such as Br1 counts that element's sites, in the structure's order.", "r²SCAN binds monovalent Cu in halides too weakly against divalent Cu and the metal, by 0.3 to 0.5 eV for each Cu atom in our tests against measurement. So it makes the real CuCl, CuBr and CuI unstable, and halides with less Cu too stable.", "Without a U, the gap in r²SCAN+rVV10 of a compound with moments on an open d shell can be several times too narrow."], "caution": "Some of these results are doubtful; see the notes after them.", "values": {"magnetic_order": "antiferromagnetic", "kind_of_order_is_decided_in_this_method": true, "net_moment_μB_per_formula_unit": 0.0, "site_moments_μB": {"Cu": [0.44, -0.44], "Br1": [0.07, -0.07], "Br2": [0.07, -0.07], "Br3": [0.06, -0.06], "Br6": [0.07, -0.07]}, "list_of_orders": [{"order": "the ground state's order (spins opposed in none of the Cu–Cu pairs at 6.82 Å, all at 6.84 Å and all at 7.18 Å)", "energy_meV_per_magnetic_atom": -4.9}, {"order": "spins opposed in none of the Cu–Cu pairs at 6.82 Å, all at 6.84 Å and none at 7.18 Å", "energy_meV_per_magnetic_atom": -3.7}, {"order": "spins opposed in all of the Cu–Cu pairs at 6.82 Å, none at 6.84 Å and none at 7.18 Å", "energy_meV_per_magnetic_atom": -3.5}, {"order": "spins opposed in all of the Cu–Cu pairs at 6.82 Å, none at 6.84 Å and all at 7.18 Å", "energy_meV_per_magnetic_atom": -2.4}, {"order": "parallel spins", "energy_meV_per_magnetic_atom": 0}]}, "structure": {"cell": {"a": 6.818, "b": 6.844, "c": 7.183, "alpha": 62.46, "beta": 89.92, "gamma": 63.72}, "sites": [["Ag", "1a", 0, 0, 0], ["Ag", "1a", 0.4813, 0.0255, 0.5002], ["Cu", "1a", 0.191, 0.5962, 0.5993], ["Cd", "1a", 0.6868, 0.6024, 0.1007], ["Br", "1a", 0.0865, 0.4833, 0.348], ["Br", "1a", 0.2856, 0.746, 0.8204], ["Br", "1a", 0.4131, 0.7541, 0.3523], ["Br", "1a", 0.5828, 0.0891, 0.8421], ["Br", "1a", 0.7973, 0.118, 0.3197], ["Br", "1a", 0.949, 0.4713, 0.8221]], "relaxed_in": "r²SCAN+rVV10", "starting_structure": "a calculated one from the Alexandria database"}, "ground_state": {"method": "r²SCAN+rVV10", "program": "dft", "energy_above_hull_meV_per_atom": 59}, "notes_on_the_results": {"notes": ["By their coarse meshes of k-points, the list's energies can be several meV off.", "Spins are parallel out to 6.82 Å, and opposed in all of the Cu–Cu pairs at 6.84 Å and in all at 7.18 Å. The spins form alternating (011) layers, 5.7 Å apart. With its spins parallel, the net moment is 1.00 μB per formula unit, which counts the spin outside the spheres too.", "This is the lowest state found from 13 collinear starts. The list's distances and energies, per Cu, are from rougher runs with fewer k-points, on the structure relaxed from parallel spins. With the full k-points, and relaxed only where that promised a gain, this state lies 4.9 meV per Cu below parallel spins. Relaxing this order promised next to no gain, so its structure is the one to which the parallel start relaxed. The list leaves out further states, from −2.1 up."]}}